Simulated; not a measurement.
{"material": "amorphous Zr₅₈Hf₄₂ oxide", "family": "amorphous high-κ oxides", "design": {"base": "Zr", "second": "Hf", "second_percent": 42, "third": null, "third_percent": 0, "fourth": null, "fourth_percent": 0, "nitrogen": 0}, "nominal_atomic_percent": {"Hf": 14.0, "O": 66.67, "Zr": 19.33}, "method": "One cell of this glass, which learned potentials quenched from the melt and DFT then relaxed. One cell's values scatter about the glass's. Springs kept the hot anions from pairing. So fast a quench leaves more disorder than a real glass has, and the composition may really crystallise or unmix. VASP then calculated the cells in r²SCAN+rVV10 at one k-point, without spin. A cell counts as relaxed if no force is over 0.15 eV/Å. A learned potential proposes how the ions follow a strain or a field, and directions in which it slides are pinned. That can leave one cell's modulus a fifth too high. The moduli are Voigt's averages, an upper bound. Neighbours are counted within 1.32 times the cation's usual distance to its three nearest anions, and their means are over the cations. The mean bond length averages each kind of bond's median. The formation energy is from the elements' crystals and molecules, whose runs had their own cutoff and k-meshes, with no correction. The electrons' responses are plain r²SCAN's. The spectrum is of independent electrons on a finer mesh, with the empty bands raised by HSE06's shift. Tauc's line is fitted where α is 30,000 to 200,000 per cm, and no gap is given where it ends well below the cells' lowest transitions. The index is at 633 nm, from ε∞ in a finite field, with that spectrum's dispersion.", "check_against_measurements": {"summary": "Against measurements on dense films and bulk glasses of oxides and oxynitrides, this method's mean error, and its root-mean-square error in a change, were: density 1% low and 5% (45 cases); Young's modulus 18% low and 21% (29 cases); index 1% high and 3% (34 cases); dielectric constant κ 3% low and 37% (76 cases); Tauc gap 13% low and 23% (31 cases, and 1 with no value). Over amorphous materials of all sorts, they were 1% high and 2% for 50 bond lengths, and 1% high and 13% for 53 coordination numbers. No formation energy or thermal conductivity was compared.", "properties": {"density": {"bar": "met", "least_change_taken_as_resolved": "12%"}, "Young's modulus": {"bar": "missed, with an error in a change of 21% (23% among films), against a bar of 11% and 64% for predicting no change", "least_change_taken_as_resolved": "26%"}, "refractive index": {"bar": "missed, with an error in a change of 4.1% among films, against a bar of 3.5% and 19% for predicting no change", "least_change_taken_as_resolved": "7%"}, "dielectric constant κ": {"bar": "missed, with an error in a change of 37% (45% among films), against a bar of 15% and 90% for predicting no change", "least_change_taken_as_resolved": "57%"}, "Tauc gap": {"bar": "missed, with an error in a change of 23%, against a bar of 9% and 39% for predicting no change", "least_change_taken_as_resolved": "26%"}, "mean bond length": {"bar": "missed, with an error in a change of 2.7% among films, against a bar of 2% and 22% for predicting no change", "least_change_taken_as_resolved": "4%"}, "mean coordination number": {"bar": "missed, with an error in a change of 13% (15% among films), against a bar of 10% and 69% for predicting no change", "least_change_taken_as_resolved": "17%"}}}, "known_limit": "In the comparison with measurements, five of nine films with much La or Zr had a calculated κ of 1.6 to 1.8 times the measured one, though two of LaLuO₃ had a third too little. So a rise in κ that comes from adding either may not be real.", "atoms_in_the_cell": {"Hf": 14, "O": 68, "Zr": 20}, "density_g_per_cm3": 6.935, "youngs_modulus_gpa": 125.056, "mean_coordination": 6.265, "mean_bond_length_angstrom": 2.109, "formation_energy_ev_per_atom": -3.682, "bulk_modulus_gpa": 125.676, "shear_modulus_gpa": 46.867, "failures": [], "structure_from_the_learned_potential": {"cubic_cell_side_angstrom": 10.928, "positions_angstrom": {"Hf": [[0.728, 10.143, 3.162], [4.031, 5.578, 9.246], [5.857, 6.663, 2.811], [1.601, 4.106, 4.89], [7.144, 10.586, 9.127], [10.504, 5.954, 10.449], [5.206, 5.269, 6.246], [10.506, 7.3, 4.604], [4.81, 8.806, 0.064], [3.741, 1.467, 4.443], [2.413, 6.998, 6.734], [9.914, 0.917, 7.113], [9.459, 4.878, 2.82], [4.15, 3.269, 1.304]], "O": [[4.71, 4.104, 7.858], [2.74, 2.786, 9.182], [6.586, 6.85, 6.214], [5.952, 9.515, 6.498], [1.067, 6.969, 0.476], [0.535, 10.297, 10.519], [7.821, 10.513, 4.654], [8.008, 3.815, 10.581], [8.616, 0.879, 9.863], [2.522, 10.866, 3.836], [5.402, 9.01, 8.947], [1.281, 6.068, 4.075], [8.955, 8.025, 5.745], [0.357, 1.769, 8.501], [10.109, 9.421, 1.967], [3.051, 9.913, 10.676], [8.519, 9.403, 0.024], [8.697, 6.523, 10.881], [2.422, 2.768, 6.4], [8.293, 3.201, 3.02], [9.029, 2.899, 7.688], [10.569, 10.049, 7.582], [7.743, 5.783, 2.171], [3.184, 8.633, 5.745], [2.406, 8.511, 8.199], [7.477, 8.131, 3.08], [3.88, 7.022, 2.44], [3.034, 0.349, 8.478], [0.079, 3.653, 3.526], [4.451, 6.782, 7.551], [0.421, 7.131, 6.489], [5.201, 0.009, 3.997], [3.523, 7.276, 10.37], [1.948, 8.609, 2.653], [10.146, 6.885, 2.588], [8.039, 8.867, 8.411], [5.19, 1.774, 0.545], [4.703, 9.663, 1.906], [5.073, 2.283, 3.003], [6.143, 10.392, 10.906], [0.185, 4.213, 6.356], [10.73, 0.988, 2.476], [5.416, 5.241, 4.252], [9.356, 5.521, 4.764], [2.472, 2.795, 3.579], [5.093, 2.58, 5.632], [7.964, 0.588, 1.946], [4.732, 4.426, 10.695], [10.889, 7.584, 9.268], [2.463, 1.878, 0.884], [7.088, 4.325, 5.959], [4.053, 0.449, 6.233], [10.267, 1.165, 5.221], [2.174, 5.529, 8.366], [5.74, 0.909, 8.12], [8.01, 0.346, 7.263], [10.804, 1.965, 0.129], [5.706, 4.539, 1.964], [6.138, 7.337, 0.834], [2.379, 4.514, 1.601], [3.132, 5.355, 5.714], [10.695, 4.394, 9.247], [0.034, 9.232, 4.642], [7.467, 1.99, 4.962], [6.14, 6.055, 9.378], [8.669, 6.254, 7.869], [5.334, 8.004, 4.25], [10.586, 4.523, 1.105]], "Zr": [[7.161, 8.644, 5.031], [9.881, 8.237, 7.632], [3.763, 9.121, 3.653], [1.264, 3.621, 8.019], [1.714, 8.495, 10.101], [6.472, 3.518, 3.978], [4.06, 2.112, 7.681], [8.92, 4.72, 6.649], [0.876, 2.883, 1.783], [8.636, 7.972, 1.456], [6.368, 0.622, 5.995], [3.969, 9.706, 7.437], [9.407, 2.773, 9.7], [9.689, 0.004, 0.617], [5.902, 0.456, 1.8], [2.017, 6.461, 2.201], [6.779, 5.229, 0.252], [8.871, 1.186, 3.773], [6.649, 7.45, 8.072], [1.888, 0.894, 10.071]]}}, "structure_relaxed_by_dft": {"cubic_cell_side_angstrom": 10.902, "positions_angstrom": {"Hf": [[0.718, 10.134, 3.186], [4.016, 5.567, 9.246], [5.827, 6.639, 2.805], [1.608, 4.096, 4.865], [7.133, 10.556, 9.102], [10.443, 5.939, 10.374], [5.195, 5.258, 6.245], [10.473, 7.258, 4.597], [4.796, 8.8, 0.066], [3.727, 1.464, 4.445], [2.402, 6.979, 6.726], [9.908, 0.915, 7.074], [9.425, 4.858, 2.796], [4.127, 3.265, 1.335]], "O": [[4.691, 4.097, 7.855], [2.731, 2.783, 9.171], [6.574, 6.836, 6.196], [5.939, 9.495, 6.499], [1.022, 6.938, 0.45], [0.532, 10.259, 10.511], [7.813, 10.495, 4.623], [7.973, 3.795, 10.545], [8.601, 0.869, 9.84], [2.516, 10.848, 3.833], [5.388, 8.996, 8.934], [1.284, 6.049, 4.071], [8.934, 8.017, 5.721], [0.361, 1.762, 8.462], [10.057, 9.408, 2.01], [3.044, 9.901, 10.65], [8.502, 9.374, 0.022], [8.653, 6.517, 10.844], [2.437, 2.759, 6.359], [8.26, 3.189, 3.005], [9.008, 2.864, 7.658], [10.565, 10.034, 7.574], [7.726, 5.781, 2.155], [3.168, 8.615, 5.728], [2.404, 8.487, 8.182], [7.454, 8.098, 3.081], [3.848, 7.015, 2.459], [3.041, 0.356, 8.457], [0.077, 3.647, 3.504], [4.433, 6.773, 7.539], [0.41, 7.086, 6.476], [5.199, 0.012, 4.012], [3.501, 7.258, 10.368], [1.917, 8.61, 2.609], [10.152, 6.85, 2.577], [8.024, 8.845, 8.385], [5.16, 1.788, 0.539], [4.683, 9.651, 1.906], [5.061, 2.27, 3.0], [6.138, 10.375, 10.891], [0.189, 4.183, 6.322], [10.706, 0.999, 2.452], [5.41, 5.229, 4.256], [9.314, 5.492, 4.745], [2.5, 2.818, 3.536], [5.1, 2.581, 5.615], [7.948, 0.593, 1.939], [4.71, 4.419, 10.693], [10.867, 7.566, 9.225], [2.46, 1.875, 0.888], [7.065, 4.32, 5.973], [4.055, 0.458, 6.225], [10.297, 1.101, 5.175], [2.161, 5.524, 8.353], [5.746, 0.918, 8.107], [8.009, 0.324, 7.244], [10.795, 1.952, 0.106], [5.691, 4.533, 1.977], [6.106, 7.327, 0.835], [2.352, 4.524, 1.568], [3.129, 5.341, 5.705], [10.66, 4.377, 9.182], [0.095, 9.168, 4.668], [7.505, 2.009, 4.998], [6.11, 6.036, 9.356], [8.656, 6.232, 7.866], [5.313, 7.986, 4.248], [10.521, 4.5, 1.061]], "Zr": [[7.133, 8.634, 5.018], [9.859, 8.228, 7.6], [3.743, 9.086, 3.641], [1.274, 3.611, 7.99], [1.695, 8.47, 10.082], [6.451, 3.497, 3.998], [4.071, 2.105, 7.676], [8.907, 4.696, 6.64], [0.869, 2.885, 1.761], [8.612, 7.95, 1.458], [6.37, 0.632, 5.984], [3.958, 9.68, 7.415], [9.385, 2.757, 9.678], [9.675, 10.902, 0.617], [5.888, 0.466, 1.796], [1.974, 6.466, 2.181], [6.753, 5.211, 0.25], [8.859, 1.194, 3.748], [6.632, 7.433, 8.059], [1.894, 0.89, 10.053]]}}, "run_times": ["melt and quench on the learned potential PET-MAD-S 1.6 (with VASP's single points, to correct its pressure), 6 runs (99 to 102 atoms): 5,641 to 10,044 s each on 4 vCPUs (AMD EPYC, Intel Xeon).", "r²SCAN+rVV10 relaxation in VASP, 6 runs (99 to 102 atoms): 300 to 795 s each on 16 vCPUs (AMD EPYC, Intel Xeon).", "r²SCAN response to a field in VASP, 4 runs (99 to 102 atoms): 1,273 to 2,309 s each on 16 vCPUs (AMD EPYC).", "r²SCAN+rVV10 force constants in VASP, 4 runs (99 to 102 atoms): 419 to 910 s each on 16 vCPUs (AMD EPYC, Intel Xeon).", "r²SCAN+rVV10 elastic constants in VASP, 6 runs (99 to 102 atoms): 791 to 1,302 s each on 16 vCPUs (AMD EPYC, Intel Xeon).", "HSE06 levels in VASP, 4 runs (99 to 102 atoms): 243 to 324 s each on 16 vCPUs (AMD EPYC).", "r²SCAN optical spectrum in VASP, 4 runs (99 to 102 atoms): 589 to 1,066 s each on 16 vCPUs (AMD EPYC, Intel Xeon)."]}